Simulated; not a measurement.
{"formula": "Ta2FePdSn2", "space_group": "I-42d", "property": "Mössbauer parameters", "of": {"nucleus": "57Fe"}, "method": {"name": "r²SCAN", "program": "dft", "known_error": "In our tests its isomer shifts missed 37 measured ones by 0.07 mm/s on average, and its splittings were typically a quarter off, but far more in FeSi, FeP and FeSe and where d orbitals are nearly degenerate."}, "notes": ["The parameters are for atoms at rest. Velocities are for the γ ray of 14.41 keV. The splitting has the sign of eQVzz, for the excited level's tabulated quadrupole moment Q of +160 mb (Stone, IAEA, INDC(NDS)-0833, 2021).", "The isomer shift is against α-iron, at room temperature, from the density at the nucleus by a straight line that is fitted to the measured shifts of 37 sites.", "Spin–orbit coupling is left out, which can move the gradients at and beside Ta and Sn. In our tests it moved some heavy elements' by next to nothing, and Bi's in Bi₂Se₃ by over half.", "The remaining notes are on the crystal's structure and ground state.", "r²SCAN puts the magnetic metals Cr, Fe and Co too low in energy beside many of their compounds, so one that has been made can seem unstable, most of all where that element is among its competing phases.", "In an intermetallic compound, boride, carbide or silicide of a transition metal, the gap in r²SCAN can be too wide as well as too narrow."], "values": {"sites": {"Fe": {"isomer_shift_mm_per_s": -0.11, "quadrupole_splitting_mm_per_s": 0.14, "Vzz_1e21_V_per_m2": 0.82, "asymmetry": 0, "Vzz_axis": "along c"}}}, "structure": {"cell": {"a": 6.09, "c": 12.065}, "sites": [["Ta", "8d", 0.2307, 0.25, 0.125], ["Fe", "4a", 0, 0, 0], ["Pd", "4b", 0, 0, 0.5], ["Sn", "8d", 0.7572, 0.25, 0.125]], "relaxed_in": "r²SCAN", "starting_structure": "a calculated one from the Open Quantum Materials Database"}, "ground_state": {"method": "r²SCAN", "program": "dft", "energy_above_hull_meV_per_atom": 71, "magnetic_order": "none"}, "notes_on_the_results": {"notes": ["By Löwdin's projections, Fe's d orbitals hold 7.05 electrons, and dxy + dx²−y² − (dxz + dyz)/2 − dz² is +0.04, with z along the axis of Vzz. These counts move charge from anions to cations, so they compare only between sites with like neighbours, and to about 0.03 electron. A positive imbalance makes Vzz more positive, but uneven p orbitals, which aren't counted, often outweigh it."]}, "run_times": {"this_property": ["r²SCAN single point with electric field gradients (12 atoms, 200 k-points): 27 s on 4 vCPUs (AMD EPYC).", "r²SCAN single point (12 atoms, 200 k-points): 38 s on 4 vCPUs (AMD EPYC).", "Together these used 4.3 vCPU-minutes."]}}